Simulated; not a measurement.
{"formula": "Ti11Sb5", "space_group": "I422", "property": "relaxed structure and formation energy", "method": {"name": "r²SCAN", "program": "dft", "known_error": "On compounds other than oxides and halides in our tests, it missed measured formation enthalpies by 0.06 eV per atom and volumes by 1.6% on average. Its competing phases and elements may have used any of our builds. Put on one zero, their energies agreed within 0.13 meV per atom in nine of ten, but about one magnetic run in fifty ended in another state."}, "notes": ["A learned potential took the relaxation's first steps, and DFT finished it. No distortion of lower symmetry was looked for, except any that an order of spins or orbitals brings, so the crystal may be unstable against one.", "The values with spin–orbit coupling rest on a further run, with no atom moved. All the others leave it out.", "The hull is built from a list of measured and predicted phases of these elements, in the same method. Most of those were relaxed by a learned potential and then loosely by DFT, which in a few left the potential's cell as it was.", "In our tests the cohesive energies of 22 transition metals missed by 0.4 eV per atom on average, and a compound carries its elements' errors in proportion.", "The states at the Fermi level are averaged over about 0.1 eV.", "A label such as Ti1 counts that element's sites, in the structure's order.", "The formation energy is relative to ω-Ti (lower in r²SCAN than its usual form) and rhombohedral Sb.", "Our list of phases has no other structure of this formula, so none was compared."], "structure": {"cell": {"a": 10.51, "c": 5.332}, "sites": [["Ti", "2a", 0, 0, 0], ["Ti", "4c", 0, 0.5, 0], ["Ti", "16k", 0.0771, 0.2225, 0.7654], ["Sb", "2b", 0, 0, 0.5], ["Sb", "8j", 0.3372, 0.8372, 0.25]], "relaxed_in": "r²SCAN", "before_relaxation": {"source": "a guess, made by putting other elements into another crystal's structure, and relaxing or resizing it with learned potentials", "space_group": "I422", "cell": {"a": 10.533, "c": 5.289}, "sites": [["Ti", "2a", 0, 0, 0], ["Ti", "4c", 0, 0.5, 0], ["Ti", "16k", 0.0765, 0.2216, 0.7601], ["Sb", "2b", 0, 0, 0.5], ["Sb", "8j", 0.3371, 0.8371, 0.25]]}}, "values": {"formation_energy_eV_per_atom": -0.504, "energy_above_hull_meV_per_atom": 20, "cohesive_energy_eV_per_atom": 4.52, "band_gap_eV": 0.0, "states_at_fermi_level_per_eV_per_atom": 0.9, "unenhanced_sommerfeld_coefficient_mJ_per_K2_per_mol_of_atoms": 2.12, "density_g_per_cm3": 6.4, "volume_Å3_per_atom": 18.41, "magnetic_order": "none", "formation_energy_with_spin_orbit_eV_per_atom": -0.503, "band_gap_with_spin_orbit_eV": 0.0, "states_at_fermi_level_with_spin_orbit_per_eV_per_atom": 0.9, "dimensions_of_bonding": 3, "is_polar": false, "nearest_neighbours_Å": {"Ti–Sb": 2.67, "Ti–Ti": 2.67}, "neighbours": {"Ti1": "2 Sb at 2.67 Å and 8 Ti at 2.77 Å", "Ti2": "10 Ti (2 at 2.67, 4 at 3.28 and 4 at 3.34 Å) and 4 Sb at 2.76 Å", "Ti3": "10 Ti at 2.77 to 3.56 Å and 5 Sb at 2.80 to 3.13 Å", "Sb1": "10 Ti (2 at 2.67 and 8 at 2.85 Å)", "Sb2": "10 Ti at 2.76 to 3.13 Å"}, "shortest_distances_of_other_pairs_Å": {"Sb–Sb": 3.72}, "lowest_mixture_of_other_formulas": [{"formula": "Ti2Sb", "space_group": "Cmce", "share_of_atoms": 0.75, "formation_energy_eV_per_atom": -0.551, "structure_is_from": "our own calculations"}, {"formula": "Ti3Sb", "space_group": "Pm-3n", "share_of_atoms": 0.25, "formation_energy_eV_per_atom": -0.444, "structure_is_from": "the Materials Project"}], "energy_above_that_mixture_meV_per_atom": 20}, "notes_on_the_results": {"notes": ["The relaxed crystal is itself among the listed phases, one built by analogy with a form of Ti₁₀CrSb₅.", "No lower state came from starting with parallel or opposed spins."]}, "run_times": {"relaxation_and_ground_state": ["The learned potential PET-MAD, first guess at the structure, which DFT may not use (16 atoms): 11 s on 4 vCPUs (AMD EPYC).", "r²SCAN single point, 3 runs (16 atoms): from 21 s (160 k-points, light settings) to 47 s (45 k-points, spin-polarised) on 4 vCPUs (AMD EPYC), summing to 1.8 min.", "r²SCAN single point, 10 runs (16 atoms, 160 k-points, spin-polarised, light settings): 13 to 32 s each on 16 vCPUs (AMD EPYC), summing to 3.3 min.", "r²SCAN relaxation (16 atoms, 160 k-points, 5 steps): 16 s on 16 vCPUs (AMD EPYC).", "r²SCAN single point with band energies (16 atoms, 160 k-points, bands at 129 k-points): 32 s on 16 vCPUs (AMD EPYC).", "r²SCAN single point with density of states (16 atoms, 81 k-points, 648-point k-mesh for the density of states): 19 s on 16 vCPUs (AMD EPYC).", "r²SCAN+SOC single point with density of states (16 atoms, 81 k-points, 648-point k-mesh for the density of states): 50 s on 16 vCPUs (AMD EPYC).", "Together these used 92 vCPU-minutes."]}}